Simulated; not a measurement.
{"formula": "Ba2MgMoO6", "space_group": "Fm-3m", "property": "lattice thermal conductivity", "of": {"temperature_K": 600}, "method": {"name": "the phonons' Boltzmann equation with three-phonon, four-phonon and isotope scattering, and wave-like tunnelling between branches, on forces from r²SCAN", "program": "The DFT code, phono3py 4.13 and FourPhonon 1.3, with our own scripts for the force constants", "known_error": "In our test of r²SCAN near 300 K on 7 crystals with such strongly damped phonons, it was typically a factor of 1.4 from the measured value, and mostly too low."}, "notes": ["The crystal is taken as perfectly ordered, and any mixing of its elements on one kind of site, as in a solid solution, would usually lower the conductivity, and greatly if their masses differ widely.", "The conductivity is a mean over directions, for the perfect lattice as it is at 0 K, whether or not that survives to this temperature.", "The force constants were fitted to the forces in 52 randomly displaced supercells, with Born charges found by perturbation theory with r²SCAN.", "The strongest bonds set the cubic forces' share, which says little of a loosely held atom.", "The carriers' medians are weighted by the heat that each mode carries, and that of the free path needn't be the product of the other two. These medians follow whichever modes still carry the heat, so more scattering can raise them.", "Branches are counted from the lowest at each wavevector.", "The phonons' mesh has 729 wavevectors, and a listed mode's share of the heat is that of all its equivalent wavevectors together. The modes nearest Γ also stand for the longer waves that the mesh misses, so their shares, and those of the lowest frequencies, depend on the mesh.", "Tunnelling between branches is in the conductivity, and is left out of the shares of the heat and of the medians.", "The grains' walls are taken to scatter every phonon.", "Wavevectors q are in the reciprocal axes of the conventional cell.", "The remaining notes are on the crystal's structure and ground state.", "The gap in r²SCAN is typically 20 to 30% too narrow, by our tests."], "caution": "Some of these results are doubtful; see the notes after them.", "values": {"conductivity_W_per_m_K": 3.5, "isotopically_pure_conductivity_W_per_m_K": 3.6, "conductivity_in_100_nm_grains_W_per_m_K": 2.8, "frequency_below_which_heat_is_carried_in_100_nm_grains_cm-1": {"50%": 82, "90%": 321}, "percent_of_heat_by_the_lowest_three_branches_in_100_nm_grains": 60, "lattice_thermal_diffusivity_mm2_per_s": 1.2, "isochoric_heat_capacity_MJ_per_m3_K": 2.93, "heat_carriers": {"median_free_path_nm": 20, "median_speed_km_per_s": 3.1, "median_lifetime_ps": 4.9, "percent_of_heat_capacity_that_carries_half_the_heat": 0.75}, "frequency_below_which_heat_is_carried_cm-1": {"50%": 64, "90%": 277}, "percent_of_heat_by_frequency_cm-1": {"0 to 50": 18, "50 to 100": 51, "100 to 150": 7, "150 to 200": 8, "200 to 250": 6, "250 to 300": 2, "300 to 350": 2, "350 to 400": 2, "over 400": 5}, "percent_of_heat_by_branch": {"1": 19, "2": 22, "3": 28, "4": 2, "5": 1, "6": 4, "7 to 30": 24}, "modes_that_carry_the_most_heat": [{"branch": 3, "at": "q = (1/9, 1/9, 1/9)", "equivalent_wavevectors": 8, "frequency_cm-1": 51, "speed_km_per_s": 6.1, "lifetime_ps": 18, "percent_of_heat": 13.3}, {"branch": 3, "at": "q = (2/9, 0, 0)", "equivalent_wavevectors": 6, "frequency_cm-1": 53, "speed_km_per_s": 5.5, "lifetime_ps": 12, "percent_of_heat": 5.3}, {"branch": 2, "at": "q = (1/3, 1/9, 1/9)", "equivalent_wavevectors": 24, "frequency_cm-1": 54, "speed_km_per_s": 3.0, "lifetime_ps": 12, "percent_of_heat": 4.9}, {"branch": 2, "at": "q = (2/9, 2/9, 0)", "equivalent_wavevectors": 12, "frequency_cm-1": 49, "speed_km_per_s": 3.3, "lifetime_ps": 17, "percent_of_heat": 4.4}, {"branch": 3, "at": "q = (1/3, 1/9, 1/9)", "equivalent_wavevectors": 24, "frequency_cm-1": 88, "speed_km_per_s": 4.7, "lifetime_ps": 4.2, "percent_of_heat": 4.1}, {"branch": 1, "at": "q = (1/3, 1/9, 1/9)", "equivalent_wavevectors": 24, "frequency_cm-1": 51, "speed_km_per_s": 3.1, "lifetime_ps": 9.7, "percent_of_heat": 3.9}, {"branch": 1, "at": "q = (2/9, 0, 0)", "equivalent_wavevectors": 6, "frequency_cm-1": 35, "speed_km_per_s": 3.6, "lifetime_ps": 20, "percent_of_heat": 3.6}, {"branch": 2, "at": "q = (2/9, 0, 0)", "equivalent_wavevectors": 6, "frequency_cm-1": 35, "speed_km_per_s": 3.6, "lifetime_ps": 20, "percent_of_heat": 3.6}], "heat_capacity_weighted_anharmonic_linewidth_percent_of_frequency": 4.2, "cubic_forces_at_classical_thermal_displacements_percent_of_harmonic": 21, "four_phonon_percent_of_heat_carrying_phonons_scattering": 11, "tunnelling_percent_of_conductivity": 13}, "structure": {"cell": {"a": 8.098}, "sites": [["Ba", "8c", 0.25, 0.25, 0.25], ["Mg", "4a", 0, 0, 0], ["Mo", "4b", 0.5, 0.5, 0.5], ["O", "24e", 0.2618, 0, 0]], "relaxed_in": "r²SCAN", "starting_structure": "a calculated one from the Materials Cloud three-dimensional crystals database, as copied in the data set Massive Atomic Diversity"}, "ground_state": {"method": "r²SCAN", "program": "dft", "energy_above_hull_meV_per_atom": 0, "magnetic_order": "none"}, "notes_on_the_results": {"notes": ["The conductivity would be 12% higher without four-phonon scattering, and 1% lower in the relaxation-time approximation.", "Our own correction for the longest sound waves, which phono3py's mesh samples poorly, gives 14% of the conductivity.", "Tunnelling isn't calculated again for the mean values without four-phonon scattering, with one isotope of each element and in grains, but is held at 0.44 W/(m K).", "By the fitted force constants, the lowest optical mode at Γ is 123 cm⁻¹, with 100% of its kinetic energy on Ba; and the lowest mode of the waves that double the cell, at L, is 86 cm⁻¹, moving the atoms mostly across the wavevector, with 78% of its kinetic energy on Ba and 15% on Mo.", "At 600 K its phonons are strongly damped. Heat then also shifts their frequencies, which is left out, and can change the value by a third or more.", "A separate calculation of its harmonic spectrum, by frozen waves, found no imaginary mode at its own wavevectors."]}, "run_times": {"this_property": ["Drawing of randomly displaced supercells: 1 s on 4 vCPUs (Intel Xeon).", "r²SCAN single point, 40 runs: from 12 s (30 atoms, 9 k-points) to 27 s (40 atoms, 12 k-points) on 4 vCPUs (AMD EPYC), summing to 13 min.", "r²SCAN single point, 16 runs (50 atoms): from 9 s (12 k-points) to 12 s (9 k-points) on 16 vCPUs (AMD EPYC), summing to 2.7 min.", "r²SCAN DFPT permittivity and Born charges with their ground state (10 atoms, 5×5×5 k-mesh, further k-points of its own for the field's response): 12 s on 4 vCPUs (AMD EPYC).", "phono3py and FourPhonon, phonon Boltzmann transport with three-phonon scattering and randomly sampled four-phonon processes, after a fit of force constants to given forces (10 atoms, 729 three-phonon q-points): 46 s on 16 vCPUs (Intel Xeon).", "Together these used 1.8 vCPU-hours."]}}